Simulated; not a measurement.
{"formula": "NaB3O5", "space_group": "Pna2_1", "property": "electric field gradients and quadrupole couplings", "method": {"name": "r²SCAN", "program": "dft", "known_error": "In our tests on 74 crystals, 83 quadrupole couplings of various elements lay typically 10% from the measured ones, and within 25% four times in five, though small ones can be far off."}, "notes": ["The gradients are for atoms at rest. Vzz is the tensor's principal value of largest size. A coupling is the size of eQVzz/h, for the isotope's tabulated quadrupole moment Q (Stone, IAEA, INDC(NDS)-0833, 2021). A site's number counts its element's sites in the structure's order.", "The remaining notes are on the crystal's structure and ground state.", "The gap in r²SCAN is typically 20 to 30% too narrow, by our tests."], "structure": {"cell": {"a": 9.095, "b": 7.864, "c": 4.892}, "sites": [["Na", "4a", 0.0865, 0.0702, 0], ["B", "4a", 0.0006, 0.3538, 0.3346], ["B", "4a", 0.163, 0.7494, 0.1845], ["B", "4a", 0.1898, 0.4536, 0.0079], ["O", "4a", 0.0481, 0.7793, 1.001], ["O", "4a", 0.0818, 0.5045, 0.8052], ["O", "4a", 0.126, 0.3246, 0.1906], ["O", "4a", 0.181, 0.8815, 0.3655], ["O", "4a", 0.2385, 0.601, 0.1776]], "relaxed_in": "r²SCAN", "starting_structure": "a calculated one from the Open Quantum Materials Database"}, "values": {"sites": {"Na": {"Vzz_1e21_V_per_m2": -1.18, "asymmetry": 0.76, "isotope": "23Na", "quadrupole_coupling_size_MHz": 2.97, "highest_NQR_line_MHz": 1.62}, "B1": {"Vzz_1e21_V_per_m2": 2.58, "asymmetry": 0.28, "Vzz_axis": "at 88° to its shortest bond (to O)", "isotope": "11B", "quadrupole_coupling_size_MHz": 2.53, "highest_NQR_line_MHz": 1.28}, "B2": {"Vzz_1e21_V_per_m2": 2.5, "asymmetry": 0.23, "Vzz_axis": "at 89° to its shortest bond (to O)", "isotope": "11B", "quadrupole_coupling_size_MHz": 2.45, "highest_NQR_line_MHz": 1.24}, "B3": {"Vzz_1e21_V_per_m2": -0.26, "asymmetry": 0.5, "Vzz_axis": "at 35° to its shortest bond (to O)", "isotope": "11B", "quadrupole_coupling_size_MHz": 0.252, "highest_NQR_line_MHz": 0.131}, "O1": {"Vzz_1e21_V_per_m2": 7.71, "asymmetry": 0.42, "isotope": "17O", "quadrupole_coupling_size_MHz": 4.77, "highest_NQR_line_MHz": 1.39}, "O2": {"Vzz_1e21_V_per_m2": 8.59, "asymmetry": 0.4, "isotope": "17O", "quadrupole_coupling_size_MHz": 5.32, "highest_NQR_line_MHz": 1.55}, "O3": {"Vzz_1e21_V_per_m2": 8.62, "asymmetry": 0.14, "isotope": "17O", "quadrupole_coupling_size_MHz": 5.33, "highest_NQR_line_MHz": 1.59}, "O4": {"Vzz_1e21_V_per_m2": 9.6, "asymmetry": 0.5, "isotope": "17O", "quadrupole_coupling_size_MHz": 5.94, "highest_NQR_line_MHz": 1.71}, "O5": {"Vzz_1e21_V_per_m2": 9.03, "asymmetry": 0.21, "isotope": "17O", "quadrupole_coupling_size_MHz": 5.59, "highest_NQR_line_MHz": 1.66}}}, "ground_state": {"method": "r²SCAN", "program": "dft", "energy_above_hull_meV_per_atom": 5, "magnetic_order": "none"}, "notes_on_the_results": {"notes": ["By Löwdin's projections, B1's p orbital along the axis of Vzz holds 0.52 electrons, and the two across it 0.61 each on average; B2's p orbital along the axis of Vzz holds 0.52 electrons, and the two across it 0.62 each on average; B3's p orbital along the axis of Vzz holds 0.58 electrons, and the two across it 0.57 each on average. These counts move charge from anions to cations, so they compare only between sites with like neighbours, and to about 0.03 electron. In our tests an imbalance of under 0.2 electron followed the gradient poorly."]}, "run_times": {"this_property": ["r²SCAN single point with electric field gradients (36 atoms, 108 k-points): 7 s on 16 vCPUs (AMD EPYC).", "r²SCAN single point (36 atoms, 108 k-points): 26 s on 16 vCPUs (Intel Xeon).", "Together these used 8.8 vCPU-minutes."]}}